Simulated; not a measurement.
{"formula": "Ca3BiO6", "space_group": "R-3", "property": "electric field gradients and quadrupole couplings", "method": {"name": "r²SCAN", "program": "dft", "known_error": "In our tests on 74 crystals, none a known magnet or with a U, 83 quadrupole couplings lay typically 10% from the measured ones, but small ones can be far off, and in four salts with nearly degenerate d orbitals Fe's Mössbauer splittings were mostly 1.6 to 3 times too large."}, "notes": ["The gradients are for atoms at rest. Vzz is the tensor's principal value of largest size. A coupling is the size of eQVzz/h, for the isotope's tabulated quadrupole moment Q (Stone, IAEA, INDC(NDS)-0833, 2021, and for Bi arXiv:2503.19488). A site's number counts its element's sites in the structure's order. The gradients are calculated with harder PAW data than usual, which can change the gradients at elements other than Bi by about a tenth.", "Spin–orbit coupling is left out, which can move the gradients at and beside Bi. In our tests it moved some heavy elements' by next to nothing, and Bi's in Bi₂Se₃ by over half.", "The gradients are those of the magnetic state, whose order, uneven filling of the orbitals or slight distortion can give a site a gradient or an asymmetry that the structure's symmetry forbids. Where it makes a site's atoms differ, the largest is given. An NQR line leaves out the hyperfine field of that order, which would split it.", "The remaining notes are on the crystal's structure and ground state.", "Without a U, r²SCAN can turn an insulating oxide or halide with moments into a metal.", "r²SCAN can give a metal moments that are too large, or that the real one lacks, and can choose the wrong order."], "caution": "Some of these results are doubtful; see the notes after them.", "values": {"sites": {"Ca": {"Vzz_1e21_V_per_m2": -1.77, "asymmetry": 0.25, "isotope": "43Ca", "quadrupole_coupling_size_MHz": 1.75, "highest_NQR_line_MHz": 0.372}, "Bi1": {"Vzz_1e21_V_per_m2": -10.1, "asymmetry": 0.0, "Vzz_axis": "along c", "isotope": "209Bi", "quadrupole_coupling_size_MHz": 103, "highest_NQR_line_MHz": 17.2}, "Bi2": {"Vzz_1e21_V_per_m2": 15.0, "asymmetry": 0.0, "Vzz_axis": "along c", "isotope": "209Bi", "quadrupole_coupling_size_MHz": 153, "highest_NQR_line_MHz": 25.6}, "O1": {"Vzz_1e21_V_per_m2": 7.51, "asymmetry": 0.36, "isotope": "17O", "quadrupole_coupling_size_MHz": 4.65, "highest_NQR_line_MHz": 1.36}, "O2": {"Vzz_1e21_V_per_m2": 7.07, "asymmetry": 0.36, "isotope": "17O", "quadrupole_coupling_size_MHz": 4.38, "highest_NQR_line_MHz": 1.28}}}, "structure": {"cell": {"a": 9.63, "c": 11.329}, "sites": [["Ca", "18f", 0.0385, 0.2675, 0.2084], ["Bi", "3a", 0, 0, 0], ["Bi", "3b", 0, 0, 0.5], ["O", "18f", 0.0268, 0.1816, 0.8844], ["O", "18f", 0.0286, 0.2007, 0.4046]], "relaxed_in": "r²SCAN", "starting_structure": "a calculated one from the Alexandria database"}, "ground_state": {"method": "r²SCAN", "program": "dft", "energy_above_hull_meV_per_atom": 86, "magnetic_order": "ferromagnetic"}, "notes_on_the_results": {"notes": ["By Löwdin's projections, Bi1's p orbital along the axis of Vzz holds 0.57 electrons, and the two across it 0.57 each on average; Bi2's p orbital along the axis of Vzz holds 0.56 electrons, and the two across it 0.57 each on average. These counts move charge from anions to cations, so they compare only between sites with like neighbours, and to about 0.03 electron. In our tests an imbalance of under 0.2 electron followed the gradient poorly.", "At Ca, O1 and O2, a coarser mesh of k-points may change the gradient by up to a quarter, or by 0.04 × 10²¹ V/m² where it is small."]}, "run_times": {"this_property": ["r²SCAN single point with electric field gradients, 2 runs (20 atoms, spin-polarised, 800 eV cutoff): 73 s (275 k-points) and 2.4 min (648 k-points) on 16 vCPUs (AMD EPYC).", "r²SCAN single point (20 atoms, 275 k-points, spin-polarised): 49 s on 16 vCPUs (AMD EPYC).", "Together these used 71 vCPU-minutes."]}}